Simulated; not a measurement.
{"formula": "EuGa", "space_group": "C2/m", "property": "altermagnetism and spin splitting", "method": {"name": "r²SCAN", "program": "dft", "known_error": "Its classing of a given order agreed with a second analysis for all 137 antiferromagnets in our tests, so it is as sure as the calculated order and structure."}, "notes": ["These values belong to the calculated collinear order, which may well not be the real one, and another order would have others.", "The remaining notes are on the crystal's structure and ground state.", "r²SCAN puts Eu's filled 4f levels too high, which narrows the gap of a compound of divalent Eu or closes it, and its volume can be 5% too small.", "r²SCAN can choose the wrong magnetic order in a metal."], "caution": "The crystal's structure or ground state is in some doubt; see the notes after the results.", "structure": {"cell": {"a": 10.698, "b": 6.975, "c": 5.624, "beta": 100.01}, "sites": [["Eu", "4i", 0.1192, 0, 0.2505], ["Eu", "4i", 0.3303, 0, 0.8107], ["Ga", "8j", 0.0946, 0.3078, 0.6818]], "relaxed_in": "r²SCAN", "starting_structure": "a measured one from the Crystallography Open Database"}, "values": {"is_altermagnet": false, "largest_spin_moment_within_a_sphere_μB": 6.87}, "ground_state": {"method": "r²SCAN", "program": "dft", "energy_above_hull_meV_per_atom": 0, "magnetic_order": "antiferromagnetic"}, "notes_on_the_results": {"notes": ["In the calculated order, spins are parallel out to 3.46 Å, and opposed in 2/3 of the Eu1–Eu2 pairs at 3.55 Å and in none at 3.63 Å. An element's sites are numbered as they come in the structure. The real crystal's pattern can be another.", "It isn't an altermagnet, since a translation takes one spin's atoms to the other's, which makes the two spins' bands the same at every k-point. None of the orders that were searched is one.", "The remaining notes are on the crystal's structure and ground state.", "Its volume ends 6% smaller than in the measured structure from which it began, which is beyond the usual error.", "The crystal's relaxation began in space group P-1 with 8 atoms in the primitive cell, and ended within 0.03 Å of the higher symmetry of space group C2/m."]}}